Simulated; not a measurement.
{"formula": "Li2TlMnBr6", "space_group": "R-3", "property": "magnetic ordering temperature, exchange couplings and magnons", "method": {"name": "r²SCAN+U+rVV10 (U = 1.7 eV on Mn) fit to collinear orders' energies, with a classical Monte Carlo", "program": "The DFT code and UppASD 6.0.2", "known_error": "On oxides and fluorides with a U it was mostly too low, and came within a quarter of the measured ordering temperature for 7 of 9 in our first test but only 1 of 11 in a second, where it gave 0.1 to 2 times the measured one, and it was far too high for a ferromagnetic iodide."}, "notes": ["These values belong to the calculated collinear order, which may well not be the real one, and another order would have others.", "The couplings are from the energies of collinear orders, with the relaxed crystal held. 8 runs were made, in cells of up to 80 atoms. The k-meshes have 12 to 25 points.", "The Curie–Weiss temperature is much rougher than an ordering temperature, and can have the wrong sign where couplings compete.", "A coupling's neighbours are the number of such pairs that an atom of its first site has, on average.", "With the same couplings, quantum spins S would have mean-field and Curie–Weiss temperatures (S + 1)/S times as large as these classical ones.", "With a U the couplings and magnons may still be too strong. Classical spins order too low, which can hide that in the temperature.", "The values leave out spin–orbit coupling.", "The remaining notes are on the crystal's structure and ground state.", "In our tests on five chlorides and bromides, the gap in r²SCAN with a U was up to 1.5 eV too narrow.", "r²SCAN+U+rVV10 can choose the wrong magnetic order, or give one to a crystal that really has none."], "caution": "Some of these results are doubtful; see the notes after them.", "values": {"neel_temperature_K": 0.48, "mean_field_temperature_K": 18, "curie_weiss_temperature_K": -39, "model_keeps_the_order": null, "magnon_bandwidth_meV": null, "mean_spins_with_what_they_induce_μB": {"Mn": 5.0}, "chief_couplings": [{"pair": "Mn–Mn", "distance_Å": 6.75, "neighbours": 6, "spins": "parallel", "J_meV": -0.45}, {"pair": "Mn–Mn", "distance_Å": 7.64, "neighbours": 3, "spins": "opposed", "J_meV": -2.44}]}, "structure": {"cell": {"a": 6.75, "c": 42.492}, "sites": [["Li", "6c", 0, 0, 0.0842], ["Li", "6c", 0, 0, 0.4105], ["Tl", "3a", 0, 0, 0], ["Tl", "3b", 0, 0, 0.5], ["Mn", "6c", 0, 0, 0.256], ["Br", "18f", 0.0011, 0.3286, 0.7051], ["Br", "18f", 0.0038, 0.3435, 0.8899]], "relaxed_in": "r²SCAN+U+rVV10 (U = 1.7 eV on Mn)", "starting_structure": "a calculated one from the Alexandria database"}, "ground_state": {"method": "r²SCAN+U+rVV10", "program": "dft", "energy_above_hull_meV_per_atom": 46, "magnetic_order": "antiferromagnetic"}, "notes_on_the_results": {"notes": ["They are fitted to E = −Σ J e·e over pairs of unit vectors, so a positive J favours parallel spins. There are 3 couplings, out to 8.5 Å, which take in those of longer bonds. Of the couplings, 1 is too small to tell from none, and taken as none. The fit misses the energies by 0.13 meV per spin, where those energies span 7.3 meV per spin. So large a misfit could hide weak couplings that matter, so the results are rough.", "All of one atom's couplings add up to: Mn +4.58 meV. In such a sum each counts as positive where it favours this order. In the model, parallel spins lie 7.3 meV per spin above this order, with the structure held.", "Cooled in UppASD, the model ends in a spiral or canted state, 0.02 meV per spin below this order. That gain is 0.9% of the cooled state's energy. In that state the Mn–Mn pairs at 6.75 Å that are parallel in this order have a mean cosine of +0.73, and the Mn–Mn pairs at 7.64 Å that are opposed in this order have a mean cosine of −0.90. The gain is under twice what the fit misses its own energies by, so it doesn't show which state is really lower.", "In a classical Monte Carlo (UppASD) the cooled state orders at 0.48 K, against 18 K in mean field. That state isn't the collinear order that was calculated, but is nearly level with it and has no net moment either, so its temperatures are taken for the crystal's. In one direction its order has next to no stiffness, since its layers or chains are hardly coupled or since couplings cancel, and a lone layer or chain of such spins never quite orders. So the Monte Carlo's figure is only an estimate: the temperature at which the order spreads across the finite sample that was simulated, or across one of its layers. Whether and where the real crystal orders would depend on its anisotropy and on quantum fluctuations, which are left out. Couplings that oppose this order cancel 37% of those that favour it. The Monte Carlo's figure is sensitive to errors in that share.", "The remaining notes are on the crystal's structure and ground state.", "The crystal's relaxation began in space group P-1 with 10 atoms in the primitive cell, and ended within 0.03 Å of the higher symmetry of space group R-3.", "Against the structure on which the magnetic orders were first compared, the lowest one's relaxation strains the crystal by up to 3.4% and shifts atoms by up to 0.41 Å."]}, "run_times": {"this_property": ["r²SCAN+U+rVV10 single point, 8 runs (spin-polarised): from 44 s to 92 s (both of those: 40 atoms, 25 k-points) on 16 vCPUs (Intel Xeon), summing to 8.5 min.", "UppASD, classical Heisenberg Monte Carlo temperature scan with the model's ground state, 2 runs (4 spins and 18 couplings per cell, supercells of some thousands of spins): 2.0 to 14 min each on 16 vCPUs (AMD EPYC).", "Together these used 6.6 vCPU-hours."]}}